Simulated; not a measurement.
{"formula": "CsPuRuO6", "space_group": "Imma", "property": "magnetic ground state among collinear orders", "method": {"name": "r²SCAN+U (U = 1 eV on Pu)", "program": "dft", "known_error": "Our tests don't give its error for the magnetic order of a compound of Np or Pu, and it can choose the wrong order, or give one to a crystal that really has none."}, "notes": ["The moments are spins alone, and a site's is that within a sphere whose radius is about 0.4 of its atom's shortest bond. That holds only a third to three quarters of a 4d or 5d ion's spin.", "A label such as O2 counts that element's sites, in the structure's order.", "The values with spin–orbit coupling rest on a further run, with no atom moved and the spins started along c. All the others leave it out. A small change in an actinide's spin doesn't show that the coupling matters little.", "The moments on plutonium are the spins alone, without the orbital moment, which opposes the spin and is usually as large or larger. The real moments on plutonium, and their order, may be quite different, or they may vanish.", "The magnetic orders were compared without spin–orbit coupling, which is strong on Ru, and can change which is lowest."], "caution": "Some of these results are doubtful; see the notes after them.", "structure": {"cell": {"a": 7.225, "b": 7.812, "c": 10.489}, "sites": [["Cs", "4e", 0, 0.25, 0.6099], ["Pu", "4a", 0, 0, 0], ["Ru", "4c", 0.25, 0.25, 0.25], ["O", "4e", 0, 0.25, 0.2961], ["O", "4e", 0, 0.25, 0.9244], ["O", "16j", 0.204, 0.0739, 0.1231]], "relaxed_in": "r²SCAN+U (U = 1 eV on Pu)", "starting_structure": "a calculated one from the Alexandria database"}, "values": {"magnetic_order": "ferrimagnetic", "net_moment_μB_per_formula_unit": 2.0, "magnetisation_T": 0.16, "site_moments_μB": {"Pu": 2.2, "Ru": [1.16, -1.21], "O2": -0.11, "O3": [-0.06, -0.18]}, "with_spin_orbit": {"sizes_of_spin_moments_μB": {"Pu": 1.99, "Ru": 1.17, "O": {"from": 0.01, "to": 0.15}}, "net_spin_moment_μB_per_formula_unit": 1.89}, "without_it_on_the_same_k_points": {"sizes_of_spin_moments_μB": {"Pu": 2.2, "Ru": 1.19, "O": {"from": 0.0, "to": 0.18}}, "net_spin_moment_μB_per_formula_unit": 2.0}}, "ground_state": {"method": "r²SCAN+U", "program": "dft", "energy_above_hull_meV_per_atom": 112}, "notes_on_the_results": {"notes": ["By their coarse meshes of k-points, the list's energies can be several meV off.", "Spins are opposed in all of the Ru–Ru pairs at 3.61 Å and in half of the Pu–Ru pairs at 3.74 Å. The pairs that O bridges at over 140° are Ru–O–Ru at 3.61 Å (150°), all opposed.", "This is the lowest state found from 15 collinear starts. The list's distances and energies, per Pu or Ru atom, are from rougher runs with fewer k-points, on the structure relaxed from parallel spins. With the two compared states relaxed and with the full k-points, this state lies 59 meV per Pu or Ru atom below the state that parallel spins led to. Some spins of a parallel start turned over by themselves, so there is no relaxed parallel state to compare with. The list leaves out further states, from −45 up. In the list, the state at 0 is a metal.", "In its magnetic order, a distortion shifts atoms by up to 0.03 Å, which is averaged out in the structure that is given.", "The electrons with a U may settle in several states, and this is the lowest that a search found in this cell.", "The crystal has moments on Ru, which has no U, and in our tests on such compounds so narrow a gap in r²SCAN+U was typically a seventh of HSE06's."]}}